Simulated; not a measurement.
{"formula": "CuSbS3", "space_group": "R-3", "property": "band gap under pressure", "method": {"name": "r²SCAN+rVV10, from cells of slightly less and more volume with the shape and atoms relaxed, at 0 K", "program": "dft", "known_error": "In our tests of r²SCAN on nine mostly stiff crystals without moments, the gap's dE/d ln V was on average 1.0 eV from the measured one and its dE/dP 7 meV per GPa, though a soft crystal's error per GPa can be many times that."}, "notes": ["Its molecules, chains or layers are only weakly bound to one another, so the modulus, and any slope per GPa, is rough.", "The slopes leave out spin–orbit coupling, which can change them.", "The remaining notes are on the crystal's structure and ground state.", "r²SCAN+rVV10 puts Cu's and Ag's filled d levels too high, so such a compound's gap is typically 0.6 to 1.1 eV too narrow, and can close."], "structure": {"cell": {"a": 6.282, "c": 18.16}, "sites": [["Cu", "6c", 0, 0, 0.0752], ["Sb", "6c", 0, 0, 0.3345], ["S", "18f", 0.0033, 0.3522, 0.9168]], "relaxed_in": "r²SCAN+rVV10", "starting_structure": "a calculated one from the Alexandria database"}, "values": {"gap_slope_with_pressure_meV_per_GPa": 39.6, "gap_slope_with_log_volume_eV": -1.29, "least_direct_gap_slope_with_log_volume_eV": -1.67, "hydrostatic_bulk_modulus_GPa": 32.6}, "ground_state": {"method": "r²SCAN+rVV10", "program": "dft", "energy_above_hull_meV_per_atom": 38, "band_gap_eV": 0.29, "band_gap_with_spin_orbit_eV": 0.27, "magnetic_order": "none"}, "notes_on_the_results": {"notes": ["With 1% less and more volume (steps of 0.01 in ln V), and the shape and atoms relaxed, the pressure changes by +0.34 and −0.31 GPa, which is a bulk modulus of 32.6 GPa. Each 1% of volume changes a by 0.10% and c by 0.79%.", "The r²SCAN+rVV10 gap changes by +13 meV when squeezed and by −13 meV when stretched, so dE/d ln V is −1.29 eV and dE/dP is 39.6 meV per GPa.", "The least direct gap changes by +17 meV when squeezed and by −17 meV when stretched, so its dE/d ln V is −1.67 eV and its dE/dP is 51.3 meV per GPa."]}, "run_times": {"this_property": ["r²SCAN+rVV10 relaxation in a fixed cell, 5 runs (10 atoms, 200 k-points): from 6 s (1 step) to 11 s (4 steps) on 16 vCPUs (AMD EPYC), summing to 43 s.", "r²SCAN+rVV10 single point with band energies, 3 runs (10 atoms, 100 k-points, bands at 112 k-points): 8 to 11 s each on 16 vCPUs (AMD EPYC), summing to 30 s.", "Together these used 19 vCPU-minutes."]}}